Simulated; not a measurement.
{"formula": "SrLu2O4", "space_group": "Pnma", "property": "orbital make-up of the electronic states", "method": {"name": "r²SCAN, with Löwdin's projections of the states", "program": "our DFT code", "known_error": "In our tests on 61 crystals, our DFT code and VASP agreed within 0.05 eV on a centre and 1 point on a share nine times in ten, but another choice of orbitals often changes a share by 10 to 60% of itself, and typically moves a centre by 0.1 eV, or by 0.3 for an early metal's d and 0.7 for a metal's p."}, "notes": ["Our DFT code projects the states on free atoms' orbitals, made orthogonal by Löwdin's method, and our own script averages over energy, so counts and shares are approximate.", "A shell's centre is the mean energy of the middle 80% of its filled states, over all its element's atoms, and its marks are the means around their 10% and 90% points. Its count includes its share of the bonds, so a formally empty shell has one too.", "What a shell has below the lowest energy that is counted, as in the 2s bands of N, O and F, is left out, so its count can be short.", "Energies are from the valence-band top, and states are counted down to −12 eV. A shell may have gaps between its marks, so its centre is a mean and needn't be a level. Weight in a distant band can pull a mark far out, and the centre too.", "The shares of the highest filled and the lowest empty state are means over any states that are degenerate with them. Those within 0.3 eV can differ, since a flatter band nearby can outweigh that state.", "The rest of the states lies in shells that aren't named, such as most elements' outer s, or in no orbital, as between the atoms. Most metals' empty p shells aren't projected on, so their neighbours' counts and shares take in part of that weight.", "The empty d shell of Sr is projected on for the shares, and not for the counts.", "The d shells of Sr and Lu are wide enough to take in part of the neighbours' states, so their weight in the filled states can be too high.", "r²SCAN puts Lu's filled 4f levels too high, so their centre is too shallow, and their share of the highest filled states can be too high.", "These states are calculated without spin–orbit coupling, which would split Lu 4f.", "The remaining notes are on the crystal's structure and ground state.", "The gap in r²SCAN is typically 20 to 30% too narrow, by our tests."], "caution": "The crystal's structure or ground state is in some doubt; see the notes after the results.", "values": {"filled_shells": {"Lu 5d": {"electrons_per_atom": 1.2, "centre_eV": -2.51, "lower_mark_eV": -3.5, "upper_mark_eV": -1.2}, "Lu 4f": {"electrons_per_atom": 14.0, "centre_eV": -1.7, "lower_mark_eV": -2.2, "upper_mark_eV": -1.0}, "O 2p": {"electrons_per_atom": 5.0, "centre_eV": -1.93, "lower_mark_eV": -3.2, "upper_mark_eV": -0.5}}, "shares_within_0.3_eV_of_the_valence_band_top_percent": {"O 2p": 71, "Lu 4f": 24, "Lu 5d": 1, "Sr 4d": 1, "the rest": 2}, "shares_within_0.3_eV_of_the_conduction_band_bottom_percent": {"Lu 5d": 45, "Sr 4d": 44, "O 2p": 7, "the rest": 4}, "shares_of_the_highest_filled_state_percent": {"O 2p": 76, "Lu 4f": 22, "Lu 5d": 1, "the rest": 2}, "shares_of_the_lowest_empty_state_percent": {"Lu 5d": 45, "Sr 4d": 45, "O 2p": 6, "the rest": 4}}, "structure": {"cell": {"a": 9.965, "b": 3.331, "c": 11.73}, "sites": [["Sr", "4c", 0.2462, 0.25, 0.1508], ["Lu", "4c", 0.0739, 0.25, 0.3883], ["Lu", "4c", 0.0786, 0.25, 0.8912], ["O", "4c", 0.0757, 0.25, 0.5762], ["O", "4c", 0.2902, 0.25, 0.8306], ["O", "4c", 0.3776, 0.25, 0.521], ["O", "4c", 0.4816, 0.25, 0.2832]], "relaxed_in": "r²SCAN", "starting_structure": "a calculated one from the Open Quantum Materials Database"}, "ground_state": {"method": "r²SCAN", "program": "our DFT code", "energy_above_hull_meV_per_atom": 0, "magnetic_order": "none"}, "notes_on_the_results": {"notes": ["The remaining notes are on the crystal's structure and ground state.", "Learned potentials relaxed some other structures of this formula and put them higher, and DFT didn't calculate them, so one may still be lower."]}, "run_times": {"this_property": ["Our DFT code, r²SCAN single point with density of states, 2 runs (28 atoms, 72 k-points, 510-point k-mesh for the density of states): 54 to 68 s each on 16 vCPUs (AMD EPYC).", "Of these, the runs added for the analysis of the shells (methods run: r²SCAN) used 14 vCPU-minutes.", "Of these, the runs added for the analysis of the band edges (methods run: r²SCAN) used 18 vCPU-minutes.", "A calculation may also rest on runs that weren't added for it."]}}